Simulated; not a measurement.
{"title": "Ga(CH₃)₃(g) → Ga(CH₃)₂* + CH₃*, at two bonded surface atoms (bare In and bare Sb) on InSb(110)", "sort": "dissociative adsorption", "process": "epitaxy on InSb from the vapour, or its doping, pretreatment or contamination", "equation": "Ga(CH₃)₃(g) → Ga(CH₃)₂* + CH₃*", "surface": "InSb(110): unreconstructed, and the face of cleavage rather than the usual one of growth. It is clean. The site is two bonded surface atoms (In and Sb), which are bare. In the equation, * marks a group on the surface.", "molecules": ["trimethylgallium"], "series": [{"series": "dissociative adsorption, as the crystal changes (reaction: Ga(CH₃)₃(g) → Ga(CH₃)₂* + CH₃*; face: (110); cover of the other sites: none; site: two bonded surface atoms)", "what_changes": "the crystal", "here": "InSb, at two bonded surface atoms (bare In and bare Sb)"}, {"series": "dissociative adsorption, as the reaction changes (crystal: InSb; face: (110); cover of the other sites: none; at two bonded surface atoms (bare In and bare Sb))", "what_changes": "the reaction", "here": "Ga(CH₃)₃(g) → Ga(CH₃)₂* + CH₃*"}], "method": {"slab": "The slab has 5 atomic layers, and was built at the bulk's r²SCAN+rVV10 lattice constants. Its lowest layer is held, as is the underside's ending of H. The top's reconstruction and cover were chosen, and weren't tested against others. For this record DFT relaxed all but the 24 held atoms of the slab's 72 (In₃₀Sb₃₀H₁₂), in a periodic cell of 13.83 by 13.04 Å at 90° (1.80 nm²) that is 27.5 Å high.", "dft": "Plane-wave PAW DFT in our DFT code, with a cutoff of 510 eV (around which the plane waves fade out), a 2×2 mesh of k-points shifted from Γ by 0.5 and 0.5 of a step, Gaussian smearing of 0.02 eV and a dipole correction. Each gas is one molecule in a box, at the same cutoff. Structures were converged on r²SCAN+rVV10's own forces, to 0.03 eV/Å unless a doubt says otherwise, by our optimiser, in which a learned potential only chooses the next point. Each energy is then a single point with a search for lower electronic states, magnetic ones included. The values in HSE06-D3(BJ), rev-vdW-DF2, RPBE and ωB97M-V are such single points on r²SCAN+rVV10's structures, and not those methods' own minima or saddles. RPBE has no dispersion term, so can put a state that dispersion binds, as it does a large adsorbed molecule, far too high.", "search": "Paths were searched with the potential PET-MAD (PET-MAD-S 1.6, learned from r²SCAN without spin), with D3(BJ) added. From 2 choices of reacting atoms it relaxed 96 poses with the bonds half made, tried to climb from 13 of them to saddles, and drove the bonds from 10 other starts, and found 12 paths, repeats included. The choices were of these sorts: Ga(CH₃)₂ goes to the In atom and CH₃ to the Sb atom; Ga(CH₃)₂ goes to the Sb atom and CH₃ to the In atom. 3 of the lowest paths were then tried in DFT. The record gives one that runs downhill from the gas if there is one, and otherwise the lowest, preferring those without side reactions. Each saddle has a negative curvature in DFT, and was followed down on both sides. A lower path, or another reaction altogether, may exist. Any barrier between the gas and the path's start wasn't searched for in DFT. For the adsorbed gas, DFT also began from a like step's form, with this step's elements put in and relaxed on a learned potential.", "zero_point_terms": "They are harmonic, from the vibrations of 19 atoms at and around the reacting bonds, with all the others held. Each is for r²SCAN+rVV10's own states, and needn't suit a method whose value is between others.", "warnings": "The optimiser's points go through the program's interface for dynamics, which can warn of a trajectory's energy whenever the search jumps to an unrelated structure. A real change of electronic state at a given structure shows against its single point, and is then listed as a doubt."}, "known_errors": ["This sort of step missed our check against measurements. Against 3 measured activation energies of hydrides' and HCl's sticking on Si(001) and Ge(001), with zero-point terms added and the lowest of our mechanisms for each, r²SCAN+rVV10 was off by 0.33 eV on average (98% of their mean size), and too low in each. On the same structures the error was 0.26 eV (77%) in HSE06-D3(BJ), 0.21 eV (62%) in rev-vdW-DF2, 0.19 eV (57%) in RPBE. An apparent activation energy of sticking is only a rough measure of the saddle's energy from the gas.", "In 94 random steps of this kind, a second search with two to four times the tries found a path more than 0.1 eV lower, or one with no barrier, in 6, where barriers averaged 1.0 eV. Six slower ones hadn't ended, and neither search can find a mechanism that wasn't among its routes.", "On our structures, mostly of non-metals, VASP's single points repeated 133 of r²SCAN+rVV10's barriers to 0.008 eV on average (1% of their mean size), and 159 reaction energies to 0.012 eV (1%). A finer k-mesh moved such values by under 0.01 eV on average (under 1%), and by 0.17 eV at most.", "Energies are electronic ones, extrapolated to no smearing, with no zero-point, thermal or entropy terms and no spin–orbit coupling. They hold for this slab and coverage, and the slab's size wasn't varied for this case."], "reacting_bonds": {"site_and_mechanism": "Ga(CH₃)₂ goes to the Sb atom and CH₃ to the In atom", "bonds_to_form": ["Ga73–Sb4", "C74–In8"], "bonds_to_break": ["Ga73–C74"]}, "outcome": "One saddle was found on the path.", "values": [{"quantity": "barrier", "definition": "The energy of the saddle less that of the adsorbed complex. The path itself starts 0.24 eV above the latter, and no barrier between those two was calculated.", "eV": {"r²SCAN+rVV10": 0.51, "HSE06-D3(BJ)": 0.53, "rev-vdW-DF2": 0.53, "RPBE": 0.47, "ωB97M-V": 0.45}, "agreement": "The slab's 4 methods with dispersion span 0.08 eV, or 16% of r²SCAN+rVV10's value.", "zero_point_term_to_add_eV": {"r²SCAN+rVV10": 0.01}}, {"quantity": "saddle's energy from the gas", "definition": "The energy of the saddle less that of the reactants apart. It's negative where the saddle lies below the gas's level.", "eV": {"r²SCAN+rVV10": -0.42, "HSE06-D3(BJ)": -0.54, "rev-vdW-DF2": -0.21, "RPBE": 0.58, "ωB97M-V": -0.45}, "agreement": "The slab's 4 methods with dispersion agree on the sign, and span 0.33 eV, or 79% of r²SCAN+rVV10's value. RPBE, without dispersion, has the opposite sign to r²SCAN+rVV10.", "zero_point_term_to_add_eV": {"r²SCAN+rVV10": 0.04}}, {"quantity": "reverse barrier", "definition": "The energy of the saddle less that of the path's end.", "eV": {"r²SCAN+rVV10": 0.49, "HSE06-D3(BJ)": 0.61, "rev-vdW-DF2": 0.51, "RPBE": 0.41, "ωB97M-V": 0.58}, "agreement": "The slab's 4 methods with dispersion span 0.12 eV, or 24% of r²SCAN+rVV10's value.", "zero_point_term_to_add_eV": {"r²SCAN+rVV10": 0.01}}, {"quantity": "largest rise", "definition": "Each method's own largest rise from one state to a later one, between the reactants and the products, among the states that it calculated. In r²SCAN+rVV10 it's from the adsorbed complex to the saddle.", "eV": {"r²SCAN+rVV10": 0.51, "HSE06-D3(BJ)": 0.53, "rev-vdW-DF2": 0.53, "RPBE": 0.58, "ωB97M-V": 0.45}, "agreement": "The slab's 4 methods with dispersion span 0.08 eV, or 16% of r²SCAN+rVV10's value.", "zero_point_term_to_add_eV": {"r²SCAN+rVV10": 0.01}}, {"quantity": "adsorption energy", "definition": "The energy of the adsorbed complex less that of the reactants apart. It's negative where the gas binds, before it reacts. Only places near the reacting sites were searched.", "eV": {"r²SCAN+rVV10": -0.92, "HSE06-D3(BJ)": -1.08, "rev-vdW-DF2": -0.73, "RPBE": 0.11, "ωB97M-V": -0.9}, "agreement": "The slab's 4 methods with dispersion agree on the sign, and span 0.35 eV, or 38% of r²SCAN+rVV10's value. RPBE, without dispersion, has the opposite sign to r²SCAN+rVV10.", "zero_point_term_to_add_eV": {"r²SCAN+rVV10": 0.04}}, {"quantity": "reaction energy", "definition": "The energy of the path's end less that of the reactants apart. It's negative where the step releases energy. The product is the minimum in which this path ends, and may not be the lowest.", "eV": {"r²SCAN+rVV10": -0.91, "HSE06-D3(BJ)": -1.16, "rev-vdW-DF2": -0.71, "RPBE": 0.17, "ωB97M-V": -1.03}, "agreement": "The slab's 4 methods with dispersion agree on the sign, and span 0.45 eV, or 49% of r²SCAN+rVV10's value. RPBE, without dispersion, has the opposite sign to r²SCAN+rVV10.", "zero_point_term_to_add_eV": {"r²SCAN+rVV10": 0.03}}], "rate_constants": {"about": "log₁₀ of rates in s⁻¹ over one saddle at one site, by harmonic transition-state theory. Each takes its method's energies, and r²SCAN+rVV10's quantum vibrations of the atoms that the zero-point terms cover, with those under 50 cm⁻¹ raised to that. The spread is that of the methods with dispersion. It isn't the whole error, since tunnelling, other paths, anharmonic motion and the other atoms' entropy are left out. None is given where a barrier is too low for the theory, or from a molecule that the method binds by under 3kT. They haven't been checked against measurements, and aren't rates of growth or etching.", "tables": [{"of": "From the gas over the saddle. It's for a free site and an ideal gas at 1 Torr, and holds while adsorbed molecules mostly desorb again. None is given where they would mostly fill the site.", "rates": [{"celsius": 300, "log10_per_second": {"r²SCAN+rVV10": 2.6, "HSE06-D3(BJ)": 3.7, "rev-vdW-DF2": 0.8, "RPBE": -6.2, "ωB97M-V": 2.9}, "spread_in_decades": 2.9}, {"celsius": 400, "log10_per_second": {"r²SCAN+rVV10": 2.2, "HSE06-D3(BJ)": 3.1, "rev-vdW-DF2": 0.6, "RPBE": -5.3, "ωB97M-V": 2.4}, "spread_in_decades": 2.5}, {"celsius": 500, "log10_per_second": {"r²SCAN+rVV10": 1.9, "HSE06-D3(BJ)": 2.7, "rev-vdW-DF2": 0.5, "RPBE": -4.6, "ωB97M-V": 2.1}, "spread_in_decades": 2.2}]}, {"of": "From the adsorbed complex over the saddle. The molecule can desorb instead, so this doesn't rank gases by how readily they react.", "rates": [{"celsius": 300, "log10_per_second": {"r²SCAN+rVV10": 7.5, "HSE06-D3(BJ)": 7.3, "rev-vdW-DF2": 7.4, "RPBE": null, "ωB97M-V": 8.0}, "spread_in_decades": 0.7}, {"celsius": 400, "log10_per_second": {"r²SCAN+rVV10": 8.2, "HSE06-D3(BJ)": 8.0, "rev-vdW-DF2": 8.1, "RPBE": null, "ωB97M-V": 8.6}, "spread_in_decades": 0.6}, {"celsius": 500, "log10_per_second": {"r²SCAN+rVV10": 8.7, "HSE06-D3(BJ)": 8.5, "rev-vdW-DF2": 8.6, "RPBE": null, "ωB97M-V": 9.1}, "spread_in_decades": 0.6}]}, {"of": "Backwards from the path's end over the saddle.", "rates": [{"celsius": 300, "log10_per_second": {"r²SCAN+rVV10": 7.4, "HSE06-D3(BJ)": 6.3, "rev-vdW-DF2": 7.2, "RPBE": 8.0, "ωB97M-V": 6.6}, "spread_in_decades": 1.1}, {"celsius": 400, "log10_per_second": {"r²SCAN+rVV10": 8.0, "HSE06-D3(BJ)": 7.1, "rev-vdW-DF2": 7.9, "RPBE": 8.6, "ωB97M-V": 7.4}, "spread_in_decades": 0.9}, {"celsius": 500, "log10_per_second": {"r²SCAN+rVV10": 8.5, "HSE06-D3(BJ)": 7.7, "rev-vdW-DF2": 8.4, "RPBE": 9.0, "ωB97M-V": 7.9}, "spread_in_decades": 0.8}]}]}, "states": {"about": "All of these are r²SCAN+rVV10's, unless a key names another method. An atom's number is its place in the cell, and a bonded neighbour is any atom within about 1.3 times the sum of the covalent radii, which at a saddle can be a mere contact. Energies count from the surface before the step, with any arriving gas far away. An imaginary wavenumber is from DFT's curvature along a direction that the optimiser's model gave, so its size is a lower limit. A slab's gap and edges are those of the whole thin slab at its k-points, surface states and underside included, so they aren't the material's own. Those points omit Γ, so they can overstate even the slab's gap, and serve only to compare states. Where a molecule has no bound empty level, its LUMO is a state of its box. The dipole is the whole cell's, and is positive where its positive end is on top.", "in_order": [{"state": "the surface before the step", "is": "a minimum", "bonded_neighbours_Å": {"Sb4": "In7 2.81, In8 2.81, In16 2.84", "In8": "Sb20 2.80, Sb5 2.81, Sb4 2.81"}, "bader_charges_e": {"Sb4": -0.42, "In8": 0.47}, "gap_eV": {"r²SCAN+rVV10": 1.45, "HSE06-D3(BJ)": 1.76}, "band_edges_from_the_vacuum_eV": {"r²SCAN+rVV10": {"highest_filled": -5.04, "lowest_empty": -3.59}, "HSE06-D3(BJ)": {"highest_filled": -5.16, "lowest_empty": -3.4}}, "dipole_e_Å": 0.25}, {"state": "the arriving gas", "is": "a molecule of GaC₃H₉", "lengths_Å": {"Ga73–C74": 1.96}, "bonded_neighbours_Å": {"Ga73": "C78 1.96, C74 1.96, C82 1.96", "C74": "H76 1.09, H77 1.09, H75 1.09, Ga73 1.96"}, "bader_charges_e": {"Ga73": 1.31, "C74": -0.41}, "homo_lumo_gap_eV": {"r²SCAN+rVV10": 5.45, "HSE06-D3(BJ)": 6.18}}, {"state": "the adsorbed complex", "is": "a minimum off the path, the lowest that was found with the gas whole, which may lie at another site", "energy_eV": -0.92, "lengths_Å": {"Ga73–C74": 2.02, "Ga73–Sb4": 2.88, "H76–In2": 2.35}, "bonded_neighbours_Å": {"In2": "Sb14 2.82, Sb11 2.82, Sb10 2.82", "Sb4": "In8 2.81, In7 2.81, In16 2.86, Ga73 2.88", "Ga73": "C82 1.96, C78 1.99, C74 2.02, Sb4 2.88", "C74": "H75 1.09, H77 1.09, H76 1.09, Ga73 2.02", "H76": "C74 1.09"}, "bader_charges_e": {"In2": 0.56, "Sb4": -0.52, "Ga73": 1.23, "C74": -0.42, "H76": -0.06, "sum over the atoms from the gas": -0.15}, "gap_eV": {"r²SCAN+rVV10": 1.49, "HSE06-D3(BJ)": 1.81}, "dipole_e_Å": 0.23}, {"state": "the path's start", "is": "a minimum", "energy_eV": -0.68, "lengths_Å": {"Ga73–Sb4": 3.12, "C74–In8": 2.86, "Ga73–C74": 2.01}, "bonded_neighbours_Å": {"Sb4": "In7 2.82, In16 2.84, In8 2.85, Ga73 3.12", "In8": "Sb20 2.80, Sb5 2.82, Sb4 2.85", "Ga73": "C82 1.96, C78 1.97, C74 2.01, Sb4 3.12", "C74": "H76 1.09, H75 1.09, H77 1.10, Ga73 2.01"}, "bader_charges_e": {"Sb4": -0.47, "In8": 0.55, "Ga73": 1.23, "C74": -0.48, "sum over the atoms from the gas": -0.11}, "gap_eV": {"r²SCAN+rVV10": 1.47, "HSE06-D3(BJ)": 1.78}, "dipole_e_Å": 0.34}, {"state": "the saddle", "is": "a saddle", "energy_eV": -0.42, "lengths_Å": {"Ga73–Sb4": 2.66, "C74–In8": 2.26, "Ga73–C74": 2.69}, "angles_deg": {"C74–Ga73–Sb4": 103, "Ga73–C74–In8": 77}, "imaginary_wavenumber_per_cm": 46, "bonded_neighbours_Å": {"Sb4": "Ga73 2.66, In7 2.80, In16 2.84, In8 2.92", "In8": "C74 2.26, Sb20 2.81, Sb5 2.84, Sb4 2.92", "Ga73": "C82 1.95, C78 1.95, Sb4 2.66", "C74": "H76 1.09, H77 1.09, H75 1.10, In8 2.26"}, "bader_charges_e": {"Sb4": -0.65, "In8": 0.67, "Ga73": 1.13, "C74": -0.44, "sum over the atoms from the gas": -0.04}, "gap_eV": {"r²SCAN+rVV10": 1.46, "HSE06-D3(BJ)": 1.78}, "dipole_e_Å": 0.53}, {"state": "the path's end", "is": "a minimum", "energy_eV": -0.91, "lengths_Å": {"Ga73–Sb4": 2.61, "C74–In8": 2.18, "Ga73–C74": 5.54}, "bonded_neighbours_Å": {"Sb4": "Ga73 2.61, In7 2.82, In16 2.85, In8 2.95", "In8": "C74 2.18, Sb5 2.82, Sb20 2.84, Sb4 2.95", "Ga73": "C78 1.96, C82 1.96, Sb4 2.61", "C74": "H76 1.09, H77 1.09, H75 1.09, In8 2.18"}, "bader_charges_e": {"Sb4": -0.57, "In8": 0.76, "Ga73": 1.03, "C74": -0.36, "sum over the atoms from the gas": -0.17}, "gap_eV": {"r²SCAN+rVV10": 1.49, "HSE06-D3(BJ)": 1.81}, "dipole_e_Å": 0.47}]}, "structures": {"about": "Positions in Å of the reacting groups and the atoms that hold them, with the vacuum along +z. The slab is periodic in its plane, so two bonded atoms may be printed a cell apart. The minima and saddles are r²SCAN+rVV10's.", "the path's start": "Sb4 2.26 4.47 16.89; Sb5 6.88 4.53 16.94; In7 -0.03 5.91 16.12; In8 4.58 5.99 16.21; In16 2.35 3.18 14.35; Sb20 4.59 8.04 14.30; Ga73 3.02 6.71 18.91; C74 4.51 7.92 18.31; H75 5.53 7.54 18.20; H76 4.28 8.61 17.50; H77 4.54 8.53 19.23; C78 1.23 7.54 18.77; H79 1.08 7.99 17.78; H80 0.43 6.81 18.98; H81 1.13 8.35 19.50; C82 3.52 5.41 20.28; H83 3.83 5.94 21.18; H84 2.69 4.75 20.55; H85 4.36 4.79 19.95", "the saddle": "Sb4 2.26 4.62 16.61; Sb5 6.86 4.54 16.94; In7 -0.12 6.00 16.06; In8 4.65 6.29 16.56; In16 2.37 3.02 14.27; Sb20 4.61 8.03 14.34; Ga73 2.85 5.68 18.99; C74 4.59 7.63 18.38; H75 5.52 8.17 18.15; H76 3.78 8.35 18.36; H77 4.72 7.23 19.39; C78 1.48 7.02 19.35; H79 1.35 7.68 18.48; H80 0.53 6.52 19.56; H81 1.75 7.64 20.21; C82 4.01 4.61 20.12; H83 4.34 5.19 20.99; H84 3.45 3.73 20.47; H85 4.88 4.26 19.57", "the path's end": "Sb4 2.38 4.85 16.58; Sb5 6.92 4.51 16.97; In7 -0.17 5.93 16.09; In8 4.86 6.43 16.75; In16 2.33 3.16 14.27; Sb20 4.63 7.98 14.38; Ga73 2.20 2.68 18.01; C74 4.53 7.68 18.51; H75 5.33 8.41 18.59; H76 3.58 8.21 18.40; H77 4.50 7.06 19.40; C78 0.45 1.97 18.54; H79 -0.02 2.64 19.27; H80 -0.23 1.92 17.69; H81 0.55 0.98 19.00; C82 3.90 1.89 18.56; H83 4.26 2.39 19.47; H84 3.78 0.82 18.79; H85 4.67 2.03 17.80"}, "run_times": ["relaxations with the learned potential PET-MAD and D3(BJ) (72 atoms): 26 s on 8 vCPUs (AMD EPYC).", "search for the step's paths with the learned potential PET-MAD and D3(BJ) (85 atoms): 660 s on 16 vCPUs (Intel Xeon).", "r²SCAN+rVV10 relaxation in our DFT code, with the learned potential PET-MAD choosing the steps, 3 runs (72 to 85 atoms): 97 to 302 s each on 16 vCPUs (AMD EPYC, AMD EPYC 9755, Intel Xeon).", "r²SCAN+rVV10 single point in our DFT code, with a search for lower electronic states, 6 runs (72 to 85 atoms): 149 to 429 s each on 16 vCPUs (AMD EPYC, AMD EPYC 9755, Intel Xeon).", "r²SCAN+rVV10 relaxation of a molecule in our DFT code, with the learned potential PET-MAD choosing the steps (13 atoms): 19 s on 8 vCPUs (AMD EPYC).", "r²SCAN+rVV10 single point of a molecule in our DFT code, with a search for lower electronic states (13 atoms): 30 s on 8 vCPUs (AMD EPYC).", "r²SCAN+rVV10 search for saddles and their ends in our DFT code, with the learned potential PET-MAD choosing the steps (85 atoms): 1,791 s on 16 vCPUs (AMD EPYC).", "rev-vdW-DF2 single point of a molecule in our DFT code, with a search for lower electronic states (13 atoms): 15 s on 8 vCPUs (AMD EPYC).", "RPBE single point of a molecule in our DFT code, with a search for lower electronic states (13 atoms): 14 s on 8 vCPUs (AMD EPYC).", "HSE06-D3(BJ) single point of a molecule in our DFT code, with a search for lower electronic states (13 atoms): 25 s on 8 vCPUs (AMD EPYC).", "ωB97M-V single point of a molecule in our DFT code, with a search for lower electronic states (13 atoms): 55 s on 8 vCPUs (AMD EPYC).", "rev-vdW-DF2 single point in our DFT code, with a search for lower electronic states (72 atoms): 177 s on 16 vCPUs (Intel Xeon).", "RPBE single point in our DFT code, with a search for lower electronic states (72 atoms): 258 s on 16 vCPUs (Intel Xeon).", "HSE06-D3(BJ) single point in our DFT code, with a search for lower electronic states (72 atoms): 28 s on one H100.", "ωB97M-V single point in our DFT code, with a search for lower electronic states (72 atoms): 90 s on one H100.", "rev-vdW-DF2 single points on 4 structures in our DFT code, with a search for lower electronic states (85 atoms): 1,103 s on 16 vCPUs (AMD EPYC 9755).", "RPBE single points on 4 structures in our DFT code, with a search for lower electronic states (85 atoms): 1,032 s on 16 vCPUs (AMD EPYC 9755).", "HSE06-D3(BJ) single points on 4 structures in our DFT code, with a search for lower electronic states (85 atoms): 116 s on one H100.", "ωB97M-V single points on 4 structures in our DFT code, with a search for lower electronic states (85 atoms): 378 s on one H100.", "r²SCAN+rVV10 force constants by finite differences in our DFT code, 5 runs (72 to 85 atoms): 1,017 to 5,949 s each on 16 vCPUs (AMD EPYC, AMD EPYC 9755, Intel Xeon).", "r²SCAN+rVV10 force constants by finite differences in our DFT code (13 atoms): 217 s on 8 vCPUs (AMD EPYC).", "search for paths from the adsorbed complex with the learned potential PET-MAD and D3(BJ) (85 atoms): 1,794 s on 8 vCPUs (AMD EPYC 9755).", "r²SCAN+rVV10 search for a saddle in our DFT code, with the learned potential PET-MAD choosing the steps (85 atoms): 532 s on 16 vCPUs (AMD EPYC 9755)."]}